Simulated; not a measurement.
{"formula": "La3Pt4Ga4", "space_group": "Immm", "property": "optical response and colour of a metal", "method": {"name": "r²SCAN", "program": "dft", "known_error": "In our tests on 21 metals, its reflectance near 633 nm missed the measured one by 4 percentage points in the median, but by 19 to 28 in copper, TiN and AuAl₂, and in an earlier test by 38 in VN."}, "notes": ["The spectrum is that of independent particles, without local fields or spin–orbit coupling. The free electrons' damping isn't calculated, but taken as 0.1 eV. The transitions between bands are smeared by 0.1 eV, and their lifetimes, which would smooth peaks and dips, are left out.", "A reflectance is a flat surface's at normal incidence, and the colour is that of its mirror reflection in daylight. They and ε are means over polarisations. The film is free-standing and has that mean ε, and the sunlight is AM1.5G. The sphere is far smaller than the wavelength, and a value for a range is a mean over photon energy. The dip is the lowest clear local minimum from 390 to 750 nm, and its place is only rough.", "r²SCAN misplaces the f levels of La, so the transitions from or to them are unreliable.", "The lowest plasmon is taken as the first energy at which ε₁ rises through zero with an ε₂ under 2, or under 5 if that zero is sharp. The strongest peak of energy loss can lie far higher. Over 8 eV ε₁ often grazes zero, so the plasmon can be many eV wide, and another zero could have counted. Its energy hasn't been tested against measurement."], "values": {"unscreened_plasma_energy_of_free_electrons_eV": 3.65, "least_unscreened_plasma_energy_over_polarisations_eV": 3.18, "polarisation_of_plasmon_and_onset": "along a", "lowest_plasmon_eV": 13.45, "interband_onset_eV": null, "reflectance_percent": {"450 nm": 47, "550 nm": 49, "633 nm": 53, "650 nm": 55}, "permittivity_at_633_nm": {"ε1": -2.2, "ε2": 16}, "dip_in_reflectance": {"wavelength_nm": 480, "reflectance_percent": 45}, "interband_ε2": {"0.5 eV": 67, "0.75 eV": 42, "1 eV": 31, "1.25 eV": 25, "1.5 eV": 27, "2 eV": 15, "3 eV": 14, "5 eV": 7.4}, "plasmonic_quality_−ε1/ε2_at_633_nm": 0.14, "colour_CIELAB": {"L*": 75, "a*": 2, "b*": 2, "C*": 3}, "sunlight_absorbed_by_an_opaque_piece_percent": 43, "daylight_through_a_10_nm_film_percent": 29, "width_of_hyperbolic_range_eV": 0.0, "absorption_of_a_small_sphere_in_water_um2_per_um3": {"400 to 700 nm": 16, "700 to 1350 nm": 5.4}, "mean_interband_ε2_from_800_to_2500_nm": 35}, "structure": {"cell": {"a": 4.233, "b": 7.364, "c": 14.448}, "sites": [["La", "2a", 0, 0, 0], ["La", "4j", 0.5, 0, 0.3752], ["Pt", "4h", 0, 0.2082, 0.5], ["Pt", "4i", 0, 0, 0.2157], ["Ga", "8l", 0, 0.3065, 0.3251]], "relaxed_in": "r²SCAN", "starting_structure": "a guess, made by putting other elements into another crystal's structure, and relaxing or resizing it with learned potentials"}, "ground_state": {"method": "r²SCAN", "program": "dft", "energy_above_hull_meV_per_atom": 0, "magnetic_order": "none"}, "notes_on_the_results": {"notes": ["The free electrons' plasma energy is 3.65 eV (4.1 along a, 3.2 along b and 3.6 along c). The plasmon is given for light polarised along a, where the crystal conducts best. That polarisation's ε₁ first rises through zero at 2.43 eV, but with an ε₂ of 11 that is too damped to count as a plasmon. The lowest zero that is sharp, or has little loss, is the plasmon at 13.45 eV.", "For light polarised along a, the ε₂ of the transitions between bands is already over 1 at 0.3 eV, the lowest energy that is looked at, so no onset is given. A clear window, in which it stays under 1 just above the plasmon, is looked for only where the plasmon lies under 5 eV.", "At 633 nm, depending on the polarisation, it reflects 55% along a, 51% along b and 52% along c, a contrast of 4 points.", "The absorption of a small sphere of it in water has no strong, clear peak between 0.5 and 5 eV, but rises to 67 μm² per μm³ by 5 eV. The sphere's plasmon needs ε₁ near −3.5 and a small ε₂.", "From 2.84 eV to 3.70 eV, ε₁ is negative for one polarisation and positive for another, and that is the widest of several such stretches. But to count as hyperbolic it has to be larger in size than ε₂ in both, and no such range is 0.05 eV wide. Within that stretch it comes nearest at 3.36 eV, where ε is 3.0 + 14i along a, −3.1 + 14i along b and −1.6 + 15i along c."]}, "run_times": {"this_property": ["r²SCAN single point with independent-particle optics (11 atoms, 240 k-points, 60-point k-mesh for the optics, 201 bands, k·p interpolation between the k-points): 2.4 min on 4 vCPUs (AMD EPYC)."]}}